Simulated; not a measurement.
{"step": "Ni(Me-amd)2* + H* → Ni(Me-amd)* + HMe-amd*", "abbreviations": {"HMe-amd": "N,N'-dimethylacetamidine, C4H10N2", "Me-amd": "N,N'-dimethylacetamidinate, C4H9N2"}, "face": "NiAl(110)", "about": "Part of a network of reactions for the thermal atomic layer deposition of NiAl on itself. The slab was cut from the crystal at rev-vdW-DF2's lattice (a = 2.881 Å), and is 6.2 Å thick, with its lowest 50% of atoms held and Al and Ni outermost. In rev-vdW-DF2 it had the lowest surface energy of 8 endings of 5 low-index faces that aren't polar, each in its smallest cell, at chemical potentials midway between those of the film's equilibria with its two neighbouring solids. In rev-vdW-DF2's tests of this slab with Cl, CO and an adatom, a finer k-mesh than the energies' moved an energy of adsorption by up to 0.02 eV (1.2%), a wider cell (where the site was the same) by 0.01 eV (1.1%), and more held layers by 0.04 eV (2.9%), where the percentages are of those energies' mean size.", "method": "Plane-wave PAW DFT in our DFT code. rev-vdW-DF2 made the structures and vibrations, from starts that learned potentials proposed, and r²SCAN+rVV10, optB88-vdW and RPBE are single points on those structures. optB88-vdW is close kin to rev-vdW-DF2, so their agreement shows little, and RPBE has no dispersion, so it binds large fragments too weakly. A star marks what is adsorbed. Each fragment is alone in its cell on a clean face, where a film that grows is crowded and rough. Energies are electronic, with no zero-point energy unless they say so. The slab is Al56Ni56, with its lowest 56 atoms held, in a cell of 1.64 nm² by 25 Å, with a dipole correction. Its k-mesh is 2×2 shifted for structures and 3×3 for energies, which are extrapolated from a Gaussian smearing of 0.2 eV. Each energy had a search for lower electronic states. rev-vdW-DF2's also tested for a magnet, and the other methods have spin only where it found one. Wavenumbers are with the slab held still, so by the reduced mass the stretch of a bond to one of its atoms is too low, by up to about half where that atom is much the lighter. Reactants and products are each at their lowest found, and apart, from runs that aren't among those timed here. For a metal complex that any cycle doses, a whole silane, H2, O2, O3 and N2O, that is only among the forms in which it lands from the gas. Atoms count as bonded within 1.22 times the sum of their covalent radii plus 0.1 Å, and hollows of different stacking aren't told apart.", "search": "The learned potential PET-MAD began 64 scans, and refined the lowest. Another learned potential climbed from 32 copies of the lowest tops. DFT tried 1 of the lowest paths, and a lower one may exist. Moves between sites and conformers are taken to be faster than the step. One calculator jumped between all these structures, which is the likely cause of any warning on its trajectory's energy.", "known_errors": ["Against 15 barriers of small molecules on Ru, Rh, Ir and NiAl, derived from measurements (three are those of functionals that match molecular beams, one of them RPBE), the mean absolute error was 0.41 eV (46% of the mean size) in rev-vdW-DF2, 0.50 (55%) in r²SCAN+rVV10, 0.35 (39%) in optB88-vdW and 0.16 (18%) in RPBE. On average rev-vdW-DF2 put the 7 from the gas 0.56 eV (77%) too low, the 5 splittings on the surface 0.29 eV (31%) too low and the 3 recombinations 0.28 eV (22%) too high. In rev-vdW-DF2, 29 differences between them of over 0.2 eV (0.87 on average) were 58% off, and 86% had the right sign. So rev-vdW-DF2 missed our pass mark (0.2 eV and 25%, with differences under 50% off and 85% right in sign). RPBE met it. Trends between faces are barely tested. No measured case had a halogen, a precursor or a large ligand, or was on Mo or a silicide.", "In all 26 whole reactions that were checked against tabulated enthalpies (of metal halides, carbonyls and RuO₄), all four methods put the way from the gaseous precursor to the film too far uphill, by a mean 1.6 to 1.9 eV a molecule (47% to 57% of the mean size). Their spread doesn't show this error, and how it's shared among the steps is unknown.", "A random 162 steps were searched again on PET-MAD alone, about three times as hard and from another seed. In rev-vdW-DF2 its top was over 0.1 eV lower (about 14% of a typical barrier) in 24, and that much higher in 11. Only 10 of the lower ones were converged saddles that lead to the products, and those were at most 0.5 eV lower.", "As a test of the program alone, VASP made r²SCAN+rVV10 single points on the same structures for 1099 steps of smaller fragments without spin. Its barriers differed from our DFT code's by a mean 0.004 eV (0.6% of their mean size), and by at most 0.03."], "outcome": "The top is a saddle that was converged on DFT's forces, with a negative curvature along its mode. DFT relaxations from its two sides gave the structures before and after it. Those could stop at 0.05 eV/Å, so either may be a shelf and no true minimum. It's the highest point of a path of several stages, not all of which DFT followed.", "top_above_the_reactants_eV": {"rev-vdW-DF2": 1.16, "r²SCAN+rVV10": 1.25, "optB88-vdW": 1.24, "RPBE": 1.4, "range": "0.24 eV, 19% of their mean size (0.09 eV without RPBE)"}, "reaction_energy_eV": {"rev-vdW-DF2": 0.32, "r²SCAN+rVV10": 0.37, "optB88-vdW": 0.34, "RPBE": 0.22, "range": "0.15 eV, 48% of their mean size (0.05 eV without RPBE)", "signs": "agree"}, "rates": {"about": "By transition-state theory, at kT/h over the highest in free energy of the top and the two sides, with no tunnelling, diffusion or count of equivalent paths. Where two fragments meet, a constant is per site, and is to be multiplied by both coverages. The adsorbate's atoms vibrate harmonically on a rigid slab, with imaginary modes and those under 50 cm⁻¹ raised to that, which understates the entropy of what is loosely bound.", "°C": [200, 300, 400], "forward": {"rev-vdW-DF2_zero_point_change_to_the_top_eV": -0.05, "rev-vdW-DF2_prefactor_over_the_top_at_300_°C_per_s": "1.5e+12", "log10_rate_constant_per_s": {"rev-vdW-DF2": [0.4, 2.5, 3.9], "r²SCAN+rVV10": [-0.6, 1.7, 3.3], "optB88-vdW": [-0.5, 1.7, 3.3], "RPBE": [-2.2, 0.4, 2.1], "range": [2.6, 2.1, 1.8], "range_without_RPBE": [1.0, 0.8, 0.6]}}, "backward": {"rev-vdW-DF2_zero_point_change_to_the_top_eV": -0.21, "rev-vdW-DF2_prefactor_over_the_top_at_300_°C_per_s": "7.7e+12", "log10_rate_constant_per_s": {"rev-vdW-DF2": [6.1, 7.4, 8.3], "r²SCAN+rVV10": [5.6, 7.0, 7.9], "optB88-vdW": [5.4, 6.8, 7.8], "RPBE": [2.5, 4.4, 5.7], "range": [3.6, 3.0, 2.6], "range_without_RPBE": [0.7, 0.6, 0.5]}}}, "in_rev-vdW-DF2": {"apart": {"Ni(Me-amd)2*": "Ni to 2 Al and 2 Ni; N to 1 Al (×4)", "H*": "H to 1 Al and 2 Ni", "Ni(Me-amd)*": "Ni to 2 Al and 2 Ni; N to 1 Al", "HMe-amd*": "N to 1 Al and 1 Ni; C to 1 Ni; N to 1 Al"}, "along_the_path": {"before": {"eV_against_the_top_on_the_structures_mesh": -1.02, "parting_Ni1–N6_Å": 1.97, "forming_N6–H32_Å": 2.92, "bonded": "Ni to 2 Al and 2 Ni; N to 1 Al (×3); N to 1 Al and 1 Ni; H to 1 Al and 2 Ni"}, "top": {"eV_against_the_top_on_the_structures_mesh": 0.0, "parting_Ni1–N6_Å": 1.98, "forming_N6–H32_Å": 1.42, "bonded": "Ni to 2 Al and 2 Ni; N to 1 Al (×2); N to 1 Al and 1 Ni; H to 1 Ni"}, "after": {"eV_against_the_top_on_the_structures_mesh": -0.4, "parting_Ni1–N6_Å": 2.01, "forming_N6–H32_Å": 1.05, "bonded": "Ni to 2 Al and 2 Ni; N to 1 Al (×2); N to 1 Al and 1 Ni"}}, "at_the_top": {"bonds_to_the_slab_Å": {"Ni1–Al(s)": [2.46, 2.92], "Ni1–Ni(s)": [2.48, 2.59], "N12–Al(s)": [2.0], "N21–Al(s)": [1.98], "N27–Al(s)": [2.09], "N27–Ni(s)": [2.12], "H32–Ni(s)": [1.8]}, "own_bonds_Å": {"Ni1–N6": 1.98, "C2–N6": 1.47, "N6–C7": 1.39, "C7–C8": 1.5, "C7–N12": 1.33, "N12–C13": 1.46, "Ni1–N21": 1.99, "C17–N21": 1.47, "Ni1–C22": 2.08, "N21–C22": 1.38, "C22–C23": 1.51, "C22–N27": 1.4, "N27–C28": 1.48}, "bader_charge_e": -1.63, "bader_charges_e": {"Ni1": 0.12, "C2": 0.31, "N6": -1.08, "C7": 0.9, "C8": 0.02, "N12": -1.3, "C13": 0.33, "C17": 0.31, "N21": -1.29, "C22": 0.7, "C23": 0.03, "N27": -1.22, "C28": 0.29}, "work_function_eV": {"clean": 4.87, "with_it": 3.33}, "d_band_centre_of_the_bonded_atoms_when_clean_eV": -1.54, "largest_move_of_a_slab_atom_Å": 0.37, "wavenumbers_cm-1": "1163i 56 71 79 98 103 107 120 138 149 154 163 182 190 200 213 219 225 230 235 248 259 282 316 324 364 384 388 397 445 488 505 517 526 573 585 750 772 917 929 957 984 987 1005 1028 1051 1070 1075 1078 1083 1094 1103 1114 1119 1127 1141 1244 1315 1317 1348 1351 1375 1385 1398 1398 1399 1409 1418 1420 1424 1425 1430 1432 1436 1442 1446 1458 1480 2839 2883 2900 2903 2909 2917 2928 2954 2962 2966 2978 2986 2991 2999 3004 3022 3057 3064", "structure_Å": "Ni1 0.00 0.00 1.71; C2 2.06 -1.63 3.10; H3 2.21 -2.53 3.72; H4 2.14 -0.73 3.73; H5 2.88 -1.59 2.35; N6 0.80 -1.69 2.36; C7 -0.36 -2.03 3.04; C8 -0.44 -1.84 4.53; H9 -0.29 -2.81 5.05; H10 -1.43 -1.48 4.83; H11 0.31 -1.14 4.89; N12 -1.31 -2.65 2.35; C13 -2.55 -2.98 3.06; H14 -3.19 -3.58 2.41; H15 -2.35 -3.56 3.98; H16 -3.12 -2.07 3.32; C17 -2.12 1.74 2.87; H18 -2.19 2.71 3.39; H19 -3.03 1.63 2.26; H20 -2.11 0.92 3.60; N21 -0.95 1.73 1.98; C22 0.30 1.88 2.55; C23 0.42 1.99 4.05; H24 0.34 3.05 4.37; H25 1.39 1.62 4.41; H26 -0.36 1.42 4.56; N27 1.30 2.43 1.74; C28 2.59 2.57 2.46; H29 3.35 2.98 1.78; H30 2.50 3.29 3.30; H31 2.96 1.60 2.83; H32 0.99 -2.66 1.34; Al(s) -1.25 2.05 0.05; Al(s) 1.14 -1.19 -0.11; Ni(s) 1.35 1.32 -0.07; Ni(s) -1.33 -0.50 -0.31; Al(s) -1.23 -2.91 0.36; Al(s) 1.11 3.79 0.16; Ni(s) 1.15 -3.68 -0.13"}}, "notes": ["Whatever has over nine atoms other than H is in a wider cell than the rest. Each energy is taken against its own cell's clean slab."], "run_times": ["a search for a fragment's poses with the learned potential PET-MAD (143 atoms): 3,121 s on 16 vCPUs (AMD EPYC).", "a search for a step's saddles with the learned potential PET-MAD (144 atoms): 9,083 s on 16 vCPUs (AMD EPYC).", "rev-vdW-DF2 search for a saddle and its ends in our DFT code, with the learned potential PET-MAD choosing the steps (144 atoms): 2,173 s on 16 vCPUs (AMD EPYC).", "rev-vdW-DF2 relaxation of a slab in our DFT code (112 atoms): 39 s on 16 vCPUs (AMD EPYC).", "rev-vdW-DF2 single point on a slab in our DFT code, with a search for lower electronic states, 3 runs (112 to 144 atoms): 30 to 562 s each on 16 vCPUs (AMD EPYC).", "r²SCAN+rVV10 single point on a slab in our DFT code, with a search for lower electronic states, 2 runs (112 to 144 atoms): 181 to 388 s each on 16 vCPUs (AMD EPYC).", "optB88-vdW single point on a slab in our DFT code, with a search for lower electronic states, 2 runs (112 to 144 atoms): 49 to 125 s each on 16 vCPUs (AMD EPYC).", "RPBE single point on a slab in our DFT code, with a search for lower electronic states, 2 runs (112 to 144 atoms): 39 to 98 s each on 16 vCPUs (AMD EPYC).", "searches for saddles and their ends with a learned potential, and not DFT (144 atoms): 25 s on one shared H100.", "rev-vdW-DF2 force constants of an adsorbate by finite differences in our DFT code, 6 runs (144 atoms): 976 to 1,715 s each on 16 vCPUs (AMD EPYC)."]}